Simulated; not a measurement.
{"formula": "Ca2Rh4AlSi3", "space_group": "P-4m2", "property": "orbital make-up of the electronic states", "method": {"name": "r²SCAN, with Löwdin's projections of the states", "program": "our DFT code", "known_error": "In our tests on 61 crystals, our DFT code and VASP agreed within 0.05 eV on a centre and 1 point on a share nine times in ten, but another choice of orbitals often changes a share by 10 to 60% of itself, and typically moves a centre by 0.1 eV, or by 0.3 for an early metal's d and 0.7 for a metal's p."}, "notes": ["Our DFT code projects the states on free atoms' orbitals, made orthogonal by Löwdin's method, and our own script averages over energy, so counts and shares are approximate.", "A shell's centre is the mean energy of the middle 80% of its filled states, over all its element's atoms, and its marks are the means around their 10% and 90% points. Its count includes its share of the bonds, so a formally empty shell has one too.", "Energies are from the Fermi level, and states are counted down to −12 eV, or −17 for Al 3p and Si 3p. A shell may have gaps between its marks, so its centre is a mean and needn't be a level. Weight in a distant band can pull a mark far out, and the centre too.", "Densities of states are of both spins, and are converged to about 5%, except beside narrow peaks and in dips. Those at the Fermi level are averaged over about 0.1 eV, so beside a steep edge they take in its tail.", "The rest of the states lies in shells that aren't named, such as most elements' outer s, or in no orbital, as between the atoms. Most metals' empty p shells aren't projected on, so their neighbours' counts and shares take in part of that weight.", "The empty d shell of Ca is projected on for the shares, and not for the counts.", "The d shell of Ca is wide enough to take in part of the neighbours' states, so its weight at the Fermi level can be too high."], "values": {"filled_shells": {"Rh 4d": {"electrons_per_atom": 8.5, "centre_eV": -3.16, "lower_mark_eV": -5.2, "upper_mark_eV": -1.6}, "Al 3p": {"electrons_per_atom": 2.1, "centre_eV": -3.77, "lower_mark_eV": -8.5, "upper_mark_eV": -0.6}, "Si 3p": {"electrons_per_atom": 2.9, "centre_eV": -3.79, "lower_mark_eV": -5.8, "upper_mark_eV": -0.8}}, "states_at_the_fermi_level_per_eV_per_atom": 0.42, "mean_states_per_eV_per_atom_in_ranges_from_the_fermi_level": {"−1.5 to 0 eV": 0.37, "−0.3 to 0 eV": 0.37, "0 to 0.3 eV": 0.44, "0 to 1.5 eV": 0.48}, "shares_at_the_fermi_level_percent": {"Rh 4d": 35, "Si 3p": 26, "Ca 3d": 15, "Al 3p": 10, "the rest": 14}, "states_at_the_fermi_level_per_eV_per_atom_of_its_element": {"Ca 3d": 0.32, "Rh 4d": 0.37, "Al 3p": 0.41, "Si 3p": 0.36}}, "structure": {"cell": {"a": 4.099, "c": 10.008}, "sites": [["Ca", "2g", 0, 0.5, 0.2473], ["Rh", "1a", 0, 0, 0], ["Rh", "1b", 0.5, 0.5, 0], ["Rh", "2g", 0, 0.5, 0.6355], ["Al", "1c", 0.5, 0.5, 0.5], ["Si", "1d", 0, 0, 0.5], ["Si", "2g", 0, 0.5, 0.8773]], "relaxed_in": "r²SCAN", "starting_structure": "a calculated one from the Alexandria database"}, "ground_state": {"method": "r²SCAN", "program": "our DFT code", "energy_above_hull_meV_per_atom": 53, "magnetic_order": "none"}, "notes_on_the_results": {"notes": ["Within 1.5 eV of the Fermi level the density of states, per eV and atom and averaged over about 0.1 eV, is highest (0.56) at +0.40 eV. Within 1.5 eV of the Fermi level it is lowest (0.34) at −0.30 eV."]}, "run_times": {"this_property": ["Our DFT code, r²SCAN single point with density of states, 2 runs (10 atoms, 324 k-points, 1,792-point k-mesh for the density of states): 23 to 33 s each on 16 vCPUs (AMD EPYC).", "Of these, the runs added for the analysis of the shells (methods run: r²SCAN) used 6.1 vCPU-minutes.", "Of these, the runs added for the analysis of the Fermi level (methods run: r²SCAN) used 8.8 vCPU-minutes.", "A calculation may also rest on runs that weren't added for it."]}}